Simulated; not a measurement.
{"formula": "Rb2SnBr4", "space_group": "Cmmm", "property": "effective masses", "method": {"name": "r²SCAN+rVV10 without spin–orbit coupling or phonons, as the bare bands' conductivity masses, averaged over each edge's carriers at 300 K", "program": "The DFT code and BoltzTraP2 26.3.1", "known_error": "We have no test on bands as narrow as its holes', whose masses depend strongly on the functional, and whose real carriers often hop as small polarons, while in our tests the electrons' masses of 12 semiconductors were 8% off HSE06's."}, "notes": ["A carrier's mass is the harmonic mean over directions.", "The distance to the next band is the least at one k-point, among the states within 0.1 eV of the edge.", "Spin–orbit coupling on its heavy atoms can change the masses markedly.", "Coordinates of k are in the reciprocal axes of the conventional cell.", "The remaining notes are on the crystal's structure and ground state.", "The gap of a halide in r²SCAN+rVV10 is typically 25 to 35% too narrow, by our tests."], "values": {"electron_mass_mₑ": 0.84, "electron_masses_by_direction_mₑ": {"along c": 0.31, "along a": 4.6, "along b": 14}, "electron_density_of_states_mass_mₑ": 3.1, "effective_density_of_conduction_states_at_300_K_per_cm3": 1.4e+20, "conduction_bottom_at": "zone-boundary point k = (0.5, 0.5, 0)", "distance_to_the_next_conduction_band_eV": 1.04, "hole_mass_mₑ": 4.2, "hole_masses_by_direction_mₑ": {"along c": 2.4, "along b": 5.1, "along a": 9.7}, "hole_density_of_states_mass_mₑ": 7.1, "effective_density_of_valence_states_at_300_K_per_cm3": 4.8e+20, "valence_top_at": "near k = (0, 0, 0.37)", "distance_to_the_next_valence_band_eV": 1.31}, "structure": {"cell": {"a": 10.026, "b": 13.468, "c": 4.494}, "sites": [["Rb", "4e", 0.25, 0.25, 0], ["Sn", "2c", 0.5, 0, 0.5], ["Br", "4g", 0.2979, 0, 0], ["Br", "4j", 0, 0.279, 0.5]], "relaxed_in": "r²SCAN+rVV10", "starting_structure": "a calculated one from the Alexandria database"}, "ground_state": {"method": "r²SCAN+rVV10", "program": "dft", "energy_above_hull_meV_per_atom": 63, "magnetic_order": "none"}, "run_times": {"this_property": ["r²SCAN+rVV10 single point with band energies, 2 runs (7 atoms, 32 k-points): 8 s (bands at 1 k-point) and 14 s (bands at 36 k-points) on 4 vCPUs (Intel Xeon).", "r²SCAN+rVV10 single point with band energies, 5 runs (7 atoms, 32 k-points): from 10 s (bands at 230 k-points) to 18 s (bands at 320 k-points) on 16 vCPUs (Intel Xeon), summing to 65 s.", "BoltzTraP2, band interpolation and Boltzmann transport (7 atoms, 2 bands, 727 irreducible k-points): 15 s on 4 vCPUs (AMD EPYC).", "Together these used 20 vCPU-minutes."]}}